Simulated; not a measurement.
{"step": "SiCl3I* → SiCl2I* + Cl*", "face": "C54-TiSi₂(131)", "about": "Part of a network of reactions for the thermal atomic layer deposition of TiSi2 on itself. The slab was cut from the crystal at rev-vdW-DF2's lattice (a = 4.805, b = 8.267, c = 8.541 Å), and is 7.5 Å thick, with its lowest 50% of atoms held and Si and Ti outermost. In rev-vdW-DF2 its surface energy is 10% above that of the lowest face that was tried, (111), at chemical potentials midway between those of the film's equilibria with its two neighbouring solids. In rev-vdW-DF2's tests of this slab with Cl, CO and an adatom, a finer k-mesh than the energies' moved an energy of adsorption by up to 0.01 eV (0.8%), a wider cell (where the site was the same) by 0.008 eV (0.5%), and more held layers by 0.01 eV (0.7%), where the percentages are of those energies' mean size. By rev-vdW-DF2's static energies this ending would take up more Si even at the film's Si-poor limit, so a lone fragment here binds to a face that would probably be partly covered. The film is taken to be this form of the crystal, though it may grow in another, or be amorphous.", "method": "Plane-wave PAW DFT in our DFT code. rev-vdW-DF2 made the structures and vibrations, from starts that learned potentials proposed, and r²SCAN+rVV10, optB88-vdW and RPBE are single points on those structures. optB88-vdW is close kin to rev-vdW-DF2, so their agreement shows little, and RPBE has no dispersion, so it binds large fragments too weakly. A star marks what is adsorbed. Each fragment is alone in its cell on a clean face, where a film that grows is crowded and rough. Energies are electronic, with no zero-point energy unless they say so. The slab is Ti24Si48, with its lowest 36 atoms held, in a cell of 1.11 nm² by 25 Å, with a dipole correction. Its k-mesh is 2×2 shifted for structures and 3×3 shifted for energies, which are extrapolated from a Gaussian smearing of 0.2 eV. Each energy had a search for lower electronic states. rev-vdW-DF2's also tested for a magnet, and the other methods have spin only where it found one. Wavenumbers are with the slab held still, so by the reduced mass the stretch of a bond to one of its atoms is too low, by up to about half where that atom is much the lighter. Reactants and products are each at their lowest found, and apart, from runs that aren't among those timed here. For a metal complex that any cycle doses, a whole silane, H2, O2, O3 and N2O, that is only among the forms in which it lands from the gas. Free molecules and solids were relaxed in rev-vdW-DF2 too, in cells and meshes of their own, and each method has one cutoff for them and the slab. Atoms count as bonded within 1.22 times the sum of their covalent radii plus 0.1 Å, and hollows of different stacking aren't told apart.", "search": "The learned potential PET-MAD began 18 scans and 40 guesses with the bonds half made, and refined the lowest, which it also tried at 24 other places. Another learned potential climbed from 32 copies of the lowest tops. DFT tried 2 of the lowest paths, and a lower one may exist. Moves between sites and conformers are taken to be faster than the step. One calculator jumped between all these structures, which is the likely cause of any warning on its trajectory's energy.", "known_errors": ["Against 15 barriers of small molecules on Ru, Rh, Ir and NiAl, derived from measurements (three are those of functionals that match molecular beams, one of them RPBE), the mean absolute error was 0.41 eV (46% of the mean size) in rev-vdW-DF2, 0.50 (55%) in r²SCAN+rVV10, 0.35 (39%) in optB88-vdW and 0.16 (18%) in RPBE. On average rev-vdW-DF2 put the 7 from the gas 0.56 eV (77%) too low, the 5 splittings on the surface 0.29 eV (31%) too low and the 3 recombinations 0.28 eV (22%) too high. In rev-vdW-DF2, 29 differences between them of over 0.2 eV (0.87 on average) were 58% off, and 86% had the right sign. So rev-vdW-DF2 missed our pass mark (0.2 eV and 25%, with differences under 50% off and 85% right in sign). RPBE met it. Trends between faces are barely tested. No measured case had a halogen, a precursor or a large ligand, or was on Mo or a silicide.", "A random 162 steps were searched again on PET-MAD alone, about three times as hard and from another seed. In rev-vdW-DF2 its top was over 0.1 eV lower (about 14% of a typical barrier) in 24, and that much higher in 11. Only 10 of the lower ones were converged saddles that lead to the products, and those were at most 0.5 eV lower.", "As a test of the program alone, VASP made r²SCAN+rVV10 single points on the same structures for 1099 steps of smaller fragments without spin. Its barriers differed from our DFT code's by a mean 0.004 eV (0.6% of their mean size), and by at most 0.03."], "outcome": "The top is a saddle that was converged on DFT's forces, with a negative curvature along its mode. DFT relaxations from its two sides gave the structures before and after it. Those could stop at 0.05 eV/Å, so either may be a shelf and no true minimum.", "top_above_the_reactants_eV": {"r²SCAN+rVV10": 0.11, "optB88-vdW": 0.17, "RPBE": 0.14}, "top_above_the_free_molecule_eV": {"r²SCAN+rVV10": -1.99, "optB88-vdW": -2.21, "RPBE": -0.65, "signs": "agree"}, "reaction_energy_eV": {"rev-vdW-DF2": -1.46, "r²SCAN+rVV10": -1.57, "optB88-vdW": -1.43, "RPBE": -1.56, "range": "0.14 eV, 9% of their mean size (0.14 eV without RPBE)", "signs": "agree"}, "rates": {"about": "By transition-state theory, at kT/h over the highest in free energy of the top and the two sides, with no tunnelling, diffusion or count of equivalent paths. Where two fragments meet, a constant is per site, and is to be multiplied by both coverages. The adsorbate's atoms vibrate harmonically on a rigid slab, with imaginary modes and those under 50 cm⁻¹ raised to that, which understates the entropy of what is loosely bound.", "°C": [200, 300, 400], "forward": {"rev-vdW-DF2_zero_point_change_to_the_top_eV": -0.01, "rev-vdW-DF2_prefactor_over_the_top_at_300_°C_per_s": "2.5e+12", "log10_rate_constant_per_s": {"rev-vdW-DF2": [10.8, 11.1, 11.3], "r²SCAN+rVV10": [11.3, 11.5, 11.6], "optB88-vdW": [10.6, 11.0, 11.2], "RPBE": [11.0, 11.3, 11.4], "range": [0.7, 0.5, 0.4], "range_without_RPBE": [0.7, 0.5, 0.4]}}, "backward": {"rev-vdW-DF2_zero_point_change_to_the_top_eV": -0.01, "rev-vdW-DF2_prefactor_over_the_top_at_300_°C_per_s": "1.9e+12", "log10_rate_constant_per_s": {"rev-vdW-DF2": [-4.9, -1.9, 0.2], "r²SCAN+rVV10": [-5.6, -2.5, -0.3], "optB88-vdW": [-4.8, -1.8, 0.3], "RPBE": [-5.8, -2.6, -0.4], "range": [1.0, 0.8, 0.7], "range_without_RPBE": [0.8, 0.7, 0.6]}}, "from_the_gas": {"about": "Of an ideal gas that is trapped at every collision, and then either leaves or takes this step, on 15 sites a nm².", "collisions_per_site_and_s_at_10_Pa": [5000.0, 4500.0, 4200.0], "log10_chance_per_collision": {"rev-vdW-DF2": [0.0, 0.0, 0.0], "r²SCAN+rVV10": [0.0, 0.0, 0.0], "optB88-vdW": [0.0, 0.0, 0.0], "RPBE": [0.0, 0.0, -0.1], "range": [0.0, 0.0, 0.1], "range_without_RPBE": [0.0, 0.0, 0.0]}}}, "in_rev-vdW-DF2": {"apart": {"SiCl3I*": "Si to 1 Ti; Cl to 1 Ti (×2); I to 1 Ti", "Cl*": "Cl to 1 Ti", "SiCl2I*": "Si to 2 Ti; Cl to 1 Ti; I to 1 Ti"}, "along_the_path": {"before": {"eV_against_the_top_on_the_structures_mesh": -0.02, "parting_Si2–Cl4_Å": 2.31, "bonded": "Si to 1 Si; Cl to 1 Ti (×2); I to 1 Si and 1 Ti"}, "top": {"eV_against_the_top_on_the_structures_mesh": 0.0, "parting_Si2–Cl4_Å": 2.72, "bonded": "Si to 1 Si; Cl to 1 Ti (×2); I to 1 Ti"}, "after": {"eV_against_the_top_on_the_structures_mesh": -1.85, "parting_Si2–Cl4_Å": 4.51, "bonded": "Si to 2 Si and 1 Ti; Cl to 1 Ti (×2); I to 1 Ti"}}, "at_the_top": {"bonds_to_the_slab_Å": {"Si2–Si(s)": [2.5], "Cl3–Ti(s)": [2.5], "Cl4–Ti(s)": [2.31], "I5–Ti(s)": [3.05]}, "own_bonds_Å": {"Cl1–Si2": 2.09, "Si2–Cl3": 2.32, "Si2–I5": 2.69}, "bader_charge_e": -1.03, "bader_charges_e": {"Cl1": -0.7, "Si2": 1.33, "Cl3": -0.67, "Cl4": -0.6, "I5": -0.39}, "work_function_eV": {"clean": 4.38, "with_it": 4.92}, "d_band_centre_of_the_bonded_atoms_when_clean_eV": 1.04, "largest_move_of_a_slab_atom_Å": 0.28, "wavenumbers_cm-1": "13i 40 46 52 64 81 115 116 126 131 166 181 277 292 491", "structure_Å": "Cl1 0.00 0.00 4.40; Si2 0.25 0.44 2.37; Cl3 0.50 2.75 2.37; Cl4 -2.44 0.86 2.30; I5 2.91 0.10 2.28; Si(s) -0.21 -0.61 0.15; Ti(s) 1.05 3.57 0.07; Ti(s) -2.65 0.44 0.04; Ti(s) 2.08 0.63 -0.60"}}, "notes": ["Past the top further bonds part, to give SiCl* + 2 Cl* + I*, so the path doesn't end at the equation's products, and any backward rate follows only from detailed balance."], "doubts": ["Some of these results are doubtful; see the notes after them."], "notes_on_the_results": {"doubts": ["On PET-MAD the molecule broke as it landed in 41 of 112 tries, so it probably also has a faster way to split than this one."]}, "run_times": ["a search for a fragment's poses with the learned potential PET-MAD (77 atoms): 762 s on 16 vCPUs (Intel Xeon).", "a search for a step's saddles with the learned potential PET-MAD (77 atoms): 749 s on 16 vCPUs (AMD EPYC).", "rev-vdW-DF2 search for a saddle and its ends in our DFT code, with the learned potential PET-MAD choosing the steps, 2 runs (77 atoms): 101 to 1,422 s each on 16 vCPUs (AMD EPYC).", "rev-vdW-DF2 relaxation of a slab in our DFT code (72 atoms): 31 s on 16 vCPUs (AMD EPYC).", "rev-vdW-DF2 single point on a slab in our DFT code, with a search for lower electronic states, 3 runs (72 to 77 atoms): 14 to 388 s each on 16 vCPUs (AMD EPYC, Intel Xeon).", "r²SCAN+rVV10 single point on a slab in our DFT code, with a search for lower electronic states, 2 runs (72 to 77 atoms): 104 to 169 s each on 16 vCPUs (AMD EPYC).", "optB88-vdW single point on a slab in our DFT code, with a search for lower electronic states, 2 runs (72 to 77 atoms): 31 to 91 s each on 16 vCPUs (AMD EPYC, Intel Xeon).", "RPBE single point on a slab in our DFT code, with a search for lower electronic states, 2 runs (72 to 77 atoms): 24 to 40 s each on 16 vCPUs (AMD EPYC, Intel Xeon).", "searches for saddles and their ends with a learned potential, and not DFT (77 atoms): 38 s on one shared H100.", "rev-vdW-DF2 force constants of an adsorbate by finite differences in our DFT code (77 atoms): 267 s on 16 vCPUs (AMD EPYC)."]}